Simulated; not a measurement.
{"formula": "Cu2MgSiS4", "space_group": "Pmn2_1", "property": "refractive index and optical absorption", "method": {"name": "r²SCAN by independent particles, moved to HSE06's gap, without excitons, local fields, phonons or spin–orbit coupling", "program": "dft", "known_error": "In our tests on 54 crystals with direct gaps over 1.2 eV, it missed the refractive index measured below the gap by 3% on average, while Abbe numbers were about a quarter too high, and absorption near the edge was often only half the measured."}, "notes": ["The onsets share the error of HSE06's gap. In our tests on 80 compounds of Cu or Ag, HSE06 missed the measured gap by 0.35 eV on average, and was usually too narrow.", "The remaining notes are on the crystal's structure and ground state.", "r²SCAN puts Cu's and Ag's filled d levels too high, so such a compound's gap is typically 0.6 to 1.1 eV too narrow, and can close."], "structure": {"cell": {"a": 7.543, "b": 6.405, "c": 6.17}, "sites": [["Cu", "4b", 0.2479, 0.1767, 0], ["Mg", "2a", 0, 0.3438, 0.4894], ["Si", "2a", 0, 0.6782, 0.9919], ["S", "2a", 0, 0.3589, 0.8887], ["S", "2a", 0, 0.6953, 0.3389], ["S", "4b", 0.2284, 0.8381, 0.8691]], "relaxed_in": "r²SCAN", "starting_structure": "a measured one from the Crystallography Open Database"}, "values": {"refractive_index_at_long_wavelengths": 2.39, "electronic_permittivity": 5.69, "refractive_index_at_589_nm": 2.5, "refractive_index_at_589_nm_by_polarisation": {"along a": 2.46, "along b": 2.52, "along c": 2.53}, "birefringence_at_long_wavelengths": 0.057, "birefringence_at_589_nm": 0.071, "abbe_number": 16, "onset_of_direct_absorption_at_1_per_μm_eV": 3.32, "onset_above_band_gap_eV": 0.25, "onset_of_direct_absorption_at_10_per_μm_eV": 4.02, "direct_absorption_at_589_nm_per_μm": 0, "efficiency_of_an_ideal_solar_cell_0.5_μm_thick_by_direct_absorption_percent": 2.3}, "measured": ["The measured optical gap is 3.2 eV, at an unstated temperature, by diffuse reflectance, taken here to be of the form with space group Pmn2_1 (from a paper on the web site osti.gov).", "A measured optical gap includes the effect of vibrations, which usually narrow it, by as much as 1 eV in the widest gaps. The exciton's binding lowers it too, and only some calculations include that. It can lie above a calculated one where the gap is indirect or forbidden, or where it is read from a Tauc plot, which depends on the kind of transition that is assumed."], "ground_state": {"method": "r²SCAN", "program": "dft", "energy_above_hull_meV_per_atom": 2, "magnetic_order": "none"}, "notes_on_the_results": {"notes": ["Every transition is moved up by 0.85 eV, which makes the least direct gap 3.07 eV, as in HSE06. That is also its band gap.", "The transition across r²SCAN's least direct gap, at Γ, is weak: its Kane energy 2|p|²/m is 0.73 eV, as a mean over polarisations (2.2 along a, 0.00 along b and 0.00 along c). The first transition at that point whose mean Kane energy is 1 eV or more lies 0.23 eV higher.", "Some polarisation reaches 1 per μm at 3.15 eV, and at 3.36 eV all of them do, a spread of 0.20 eV. By axis, it is first reached at 3.15 eV along a, 3.36 eV along b and 3.32 eV along c.", "Up to 10 eV, the mean ε₂, smoothed, has peaks of 8.1 at 4.9 eV, 9.0 at 8.0 eV and 7.9 at 9.4 eV.", "Sunlight (AM1.5G) offers 1.5 mA/cm² above the band gap of 3.07 eV, of which a film 500 nm thick on a mirror, with no reflection at its front, absorbs 0.9. With only the radiative loss of a perfect absorber with that gap, a film's efficiency would be 2.3%."]}, "run_times": {"this_property": ["HSE06 single point with band energies (16 atoms, 36 k-points, bands at 3 k-points): 67 s on 16 vCPUs (AMD EPYC).", "r²SCAN single point with independent-particle optics, 2 runs (16 atoms, 72 k-points): 29 s (1 k-point for the optics, 26 empty bands) and 6.5 min (59 empty bands) on 4 vCPUs (AMD EPYC).", "Together these used 46 vCPU-minutes."]}}